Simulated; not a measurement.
{"formula": "Tl3Ce3ScS8", "space_group": "R-3m", "property": "orbital make-up of the electronic states", "method": {"name": "r²SCAN+rVV10, with Löwdin's projections of the states", "program": "our DFT code", "known_error": "In our tests on 61 crystals, our DFT code and VASP agreed within 0.05 eV on a centre and 1 point on a share nine times in ten, but another choice of orbitals often changes a share by 10 to 60% of itself, and typically moves a centre by 0.1 eV, or by 0.3 for an early metal's d and 0.7 for a metal's p."}, "notes": ["Our DFT code projects the states on free atoms' orbitals, made orthogonal by Löwdin's method, and our own script averages over energy, so counts and shares are approximate.", "A shell's centre is the mean energy of the middle 80% of its filled states, over all its element's atoms, and its marks are the means around their 10% and 90% points. Its count includes its share of the bonds, so a formally empty shell has one too.", "Densities of states are of both spins, and are converged to about 5%, except beside narrow peaks and in dips. Those at the Fermi level are averaged over about 0.1 eV, so beside a steep edge they take in its tail.", "Most metals' empty p shells aren't projected on, so their neighbours' counts and shares take in part of that weight.", "The d shells of Ce and Sc are wide enough to take in part of the neighbours' states, so their weight in the filled states and at the Fermi level can be too high.", "These states are calculated without spin–orbit coupling, which would split Ce 4f and Tl 6p.", "The remaining notes are on the crystal's structure and ground state.", "r²SCAN leaves the 4f electron of trivalent Ce at the Fermi level, which can make an insulator a metal. A partly filled 4f shell has several states in r²SCAN, and a calculation can end in one that is up to 0.1 eV per atom above the lowest.", "r²SCAN+rVV10 can give a metal moments that are too large, or that the real one lacks, and can choose the wrong order."], "caution": "The crystal's structure or ground state is in some doubt; see the notes after the results.", "structure": {"cell": {"a": 8.097, "c": 22.273}, "sites": [["Tl", "9d", 0.5, 0, 0.5], ["Ce", "9e", 0.5, 0, 0], ["Sc", "3a", 0, 0, 0], ["S", "6c", 0, 0, 0.2644], ["S", "18h", 0.1576, 0.8424, 0.0645]], "relaxed_in": "r²SCAN+rVV10", "starting_structure": "a calculated one from the Alexandria database"}, "values": {"filled_shells": {"Tl 6s": {"electrons_per_atom": 1.9, "centre_eV": -4.7, "lower_mark_eV": -6.1, "upper_mark_eV": -1.4}, "Tl 6p": {"electrons_per_atom": 0.9, "centre_eV": null, "lower_mark_eV": null, "upper_mark_eV": -2.2}, "Ce 5d": {"electrons_per_atom": 1.9, "centre_eV": null, "lower_mark_eV": null, "upper_mark_eV": -1.9}, "Ce 4f": {"electrons_per_atom": 1.1, "centre_eV": -0.65, "lower_mark_eV": -2.4, "upper_mark_eV": 0.0}, "Sc 3d": {"electrons_per_atom": 1.5, "centre_eV": null, "lower_mark_eV": null, "upper_mark_eV": -1.9}, "S 3p": {"electrons_per_atom": 4.6, "centre_eV": -2.67, "lower_mark_eV": -4.1, "upper_mark_eV": -1.6}}, "states_at_the_fermi_level_per_eV_per_atom": 0.99, "mean_states_per_eV_per_atom_in_ranges_from_the_fermi_level": {"−1.5 to 0 eV": 0.27, "−0.3 to 0 eV": 0.44, "0 to 0.3 eV": 0.22, "0 to 1.5 eV": 1.19}, "shares_at_the_fermi_level_percent": {"Ce 4f": 99}, "states_at_the_fermi_level_per_eV_per_atom_of_its_element": {"Tl 6s": 0.004, "Tl 6p": 0.007, "Ce 5d": 0.012, "Ce 4f": 4.9, "Sc 3d": 0.006, "S 3p": 0.007}}, "ground_state": {"method": "r²SCAN+rVV10", "program": "our DFT code", "energy_above_hull_meV_per_atom": 51, "magnetic_order": "antiferromagnetic", "kind_of_order_is_decided_in_this_method": false}, "notes_on_the_results": {"notes": ["Part of Tl 6p lies far down, among the s bands, which pull its lower mark down to −12.4 eV, and can pull its centre too, which comes out at −4.78 eV, so neither is given as a value.", "Part of Ce 5d lies far down, among the s bands, which pull its lower mark down to −12.4 eV, and can pull its centre too, which comes out at −4.15 eV, so neither is given as a value.", "Part of Sc 3d lies far down, among the s bands, which pull its lower mark down to −8.9 eV, and can pull its centre too, which comes out at −2.97 eV, so neither is given as a value.", "Energies are from the Fermi level, and states are counted down to −12 eV, or −17 for Tl 6s, Tl 6p, Ce 5d, Sc 3d and S 3p. A shell may have gaps between its marks, so its centre is a mean and needn't be a level. Weight in a distant band can pull a mark far out, and the centre too.", "Within 1.5 eV of the Fermi level the density of states, per eV and atom and averaged over about 0.1 eV, is highest (4.42) at +1.45 eV. Unaveraged, it is under 0.002, as in a gap or a very light band, from about −0.72 to −0.07 eV.", "The remaining notes are on the crystal's structure and ground state.", "The magnetic order is undecided, since the lowest states are too close to rank with confidence.", "The magnetic order is in doubt, since the runs that ranked the orders may have filled the orbitals differently.", "The ground state's Fermi level lies less than 0.1 eV above a gap of about 0.7 eV, with 4 electrons between them for every 30 atoms, and less than 0.1 eV below a gap of about 0.7 eV, with 2 holes between them for every 30 atoms."]}, "run_times": {"this_property": ["Our DFT code, r²SCAN+rVV10 single point with density of states (30 atoms, 60 k-points, 384-point k-mesh for the density of states, spin-polarised): 9.0 min on 16 vCPUs (AMD EPYC)."]}}